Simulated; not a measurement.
{"formula": "Mn3FeSn2(PO4)6", "space_group": "P1", "property": "electric field gradients and quadrupole couplings", "method": {"name": "r²SCAN+U (U = 1.7 eV on Mn and 2.5 eV on Fe)", "program": "dft", "known_error": "In our tests on 74 crystals, none a known magnet or with a U, 83 quadrupole couplings lay typically 10% from the measured ones, but small ones can be far off, and in four salts with nearly degenerate d orbitals Fe's Mössbauer splittings were mostly 1.6 to 3 times too large."}, "notes": ["The gradients are for atoms at rest. Vzz is the tensor's principal value of largest size. A coupling is the size of eQVzz/h, for the isotope's tabulated quadrupole moment Q (Stone, IAEA, INDC(NDS)-0833, 2021). A site's number counts its element's sites in the structure's order.", "Spin–orbit coupling is left out, which can move the gradients at and beside Sn. In our tests it moved some heavy elements' by next to nothing, and Bi's in Bi₂Se₃ by over half.", "The gradients are those of the magnetic state, whose order, uneven filling of the orbitals or slight distortion can give a site a gradient or an asymmetry that the structure's symmetry forbids. Where it makes a site's atoms differ, the largest is given. An NQR line leaves out the hyperfine field of that order, which would split it.", "The remaining notes are on the crystal's structure and ground state.", "In our tests on oxides, the gap in r²SCAN with a U missed measured ones by 0.5 eV on average, and was about as often too wide as too narrow.", "r²SCAN+U can choose the wrong magnetic order, or give one to a crystal that really has none.", "With a U, an order of the d orbitals can distort a crystal far more than it really does."], "caution": "Some of these results are doubtful; see the notes after them.", "structure": {"cell": {"a": 8.388, "b": 8.443, "c": 8.511, "alpha": 61.75, "beta": 62.19, "gamma": 62.35}, "sites": [["Mn", "1a", 0, 0, 0], ["Mn", "1a", 0.1825, 0.2035, 0.182], ["Mn", "1a", 0.4858, 0.5003, 0.4937], ["Fe", "1a", 0.6892, 0.7024, 0.69], ["Sn", "1a", 0.3391, 0.3499, 0.3409], ["Sn", "1a", 0.8407, 0.8522, 0.8445], ["P", "1a", 0.093, 0.7931, 0.403], ["P", "1a", 0.2875, 0.6016, 0.8923], ["P", "1a", 0.4021, 0.1019, 0.7824], ["P", "1a", 0.59, 0.8986, 0.2962], ["P", "1a", 0.7836, 0.4106, 0.0893], ["P", "1a", 0.8837, 0.3063, 0.5938], ["O", "1a", 0.0286, 0.8166, 0.2541], ["O", "1a", 0.086, 0.2948, 0.4446], ["O", "1a", 0.0857, 0.7554, 0.91], ["O", "1a", 0.1598, 0.9466, 0.3666], ["O", "1a", 0.2512, 0.0368, 0.8075], ["O", "1a", 0.251, 0.5898, 0.424], ["O", "1a", 0.2764, 0.4541, 0.0954], ["O", "1a", 0.3206, 0.5218, 0.7523], ["O", "1a", 0.3723, 0.1625, 0.935], ["O", "1a", 0.4228, 0.2607, 0.5796], ["O", "1a", 0.4389, 0.0997, 0.2843], ["O", "1a", 0.4418, 0.6811, 0.8387], ["O", "1a", 0.5124, 0.7449, 0.3462], ["O", "1a", 0.5781, 0.4271, 0.235], ["O", "1a", 0.606, 0.9491, 0.7568], ["O", "1a", 0.6721, 0.8542, 0.4429], ["O", "1a", 0.7317, 0.3512, 0.517], ["O", "1a", 0.7362, 0.9147, 0.0938], ["O", "1a", 0.7595, 0.6153, 0.9346], ["O", "1a", 0.8328, 0.2576, 0.0176], ["O", "1a", 0.8366, 0.4562, 0.6717], ["O", "1a", 0.8991, 0.1033, 0.7422], ["O", "1a", 0.9247, 0.3894, 0.164], ["O", "1a", 0.9394, 0.7704, 0.6047]], "relaxed_in": "r²SCAN+U (U = 1.7 eV on Mn and 2.5 eV on Fe)", "starting_structure": "a calculated one from the Alexandria database"}, "values": {"sites": {"Mn1": {"Vzz_1e21_V_per_m2": 4.9, "asymmetry": 0.25, "Vzz_axis": "at 81° to its shortest bond (to O)", "isotope": "55Mn", "quadrupole_coupling_size_MHz": 39.1, "highest_NQR_line_MHz": 11.6}, "Mn2": {"Vzz_1e21_V_per_m2": 5.63, "asymmetry": 0.23, "Vzz_axis": "at 71° to its shortest bond (to O)", "isotope": "55Mn", "quadrupole_coupling_size_MHz": 44.9, "highest_NQR_line_MHz": 13.3}, "Mn3": {"Vzz_1e21_V_per_m2": -8.01, "asymmetry": 0.25, "Vzz_axis": "towards a neighbouring O", "isotope": "55Mn", "quadrupole_coupling_size_MHz": 63.9, "highest_NQR_line_MHz": 18.9}, "Fe": {"Vzz_1e21_V_per_m2": 2.94, "asymmetry": 0.09}, "Sn1": {"Vzz_1e21_V_per_m2": -6.82, "asymmetry": 0.67}, "Sn2": {"Vzz_1e21_V_per_m2": -7.19, "asymmetry": 0.6}, "P1": {"Vzz_1e21_V_per_m2": -4.71, "asymmetry": 0.81}, "P2": {"Vzz_1e21_V_per_m2": -3.29, "asymmetry": 0.91}, "P3": {"Vzz_1e21_V_per_m2": -4.94, "asymmetry": 0.77}, "P4": {"Vzz_1e21_V_per_m2": 2.64, "asymmetry": 0.49}, "P5": {"Vzz_1e21_V_per_m2": -4.48, "asymmetry": 0.85}, "P6": {"Vzz_1e21_V_per_m2": 2.66, "asymmetry": 0.47}, "O1": {"Vzz_1e21_V_per_m2": 9.03, "asymmetry": 0.24, "isotope": "17O", "quadrupole_coupling_size_MHz": 5.59, "highest_NQR_line_MHz": 1.66}, "O2": {"Vzz_1e21_V_per_m2": 13.1, "asymmetry": 0.48, "isotope": "17O", "quadrupole_coupling_size_MHz": 8.12, "highest_NQR_line_MHz": 2.34}, "O3": {"Vzz_1e21_V_per_m2": 12.5, "asymmetry": 0.57, "isotope": "17O", "quadrupole_coupling_size_MHz": 7.71, "highest_NQR_line_MHz": 2.19}, "O4": {"Vzz_1e21_V_per_m2": 8.98, "asymmetry": 0.23, "isotope": "17O", "quadrupole_coupling_size_MHz": 5.56, "highest_NQR_line_MHz": 1.65}, "O5": {"Vzz_1e21_V_per_m2": 8.83, "asymmetry": 0.26, "isotope": "17O", "quadrupole_coupling_size_MHz": 5.46, "highest_NQR_line_MHz": 1.62}, "O6": {"Vzz_1e21_V_per_m2": -11.6, "asymmetry": 0.7, "isotope": "17O", "quadrupole_coupling_size_MHz": 7.17, "highest_NQR_line_MHz": 1.99}, "O7": {"Vzz_1e21_V_per_m2": 12.7, "asymmetry": 0.5, "isotope": "17O", "quadrupole_coupling_size_MHz": 7.84, "highest_NQR_line_MHz": 2.25}, "O8": {"Vzz_1e21_V_per_m2": 9.4, "asymmetry": 0.19, "isotope": "17O", "quadrupole_coupling_size_MHz": 5.82, "highest_NQR_line_MHz": 1.73}, "O9": {"Vzz_1e21_V_per_m2": 9.08, "asymmetry": 0.21, "isotope": "17O", "quadrupole_coupling_size_MHz": 5.62, "highest_NQR_line_MHz": 1.67}, "O10": {"Vzz_1e21_V_per_m2": -11.6, "asymmetry": 0.73, "isotope": "17O", "quadrupole_coupling_size_MHz": 7.16, "highest_NQR_line_MHz": 1.98}, "O11": {"Vzz_1e21_V_per_m2": 12.9, "asymmetry": 0.47, "isotope": "17O", "quadrupole_coupling_size_MHz": 7.98, "highest_NQR_line_MHz": 2.3}, "O12": {"Vzz_1e21_V_per_m2": 10.5, "asymmetry": 0.12, "isotope": "17O", "quadrupole_coupling_size_MHz": 6.5, "highest_NQR_line_MHz": 1.94}, "O13": {"Vzz_1e21_V_per_m2": 11.5, "asymmetry": 0.2, "isotope": "17O", "quadrupole_coupling_size_MHz": 7.1, "highest_NQR_line_MHz": 2.11}, "O14": {"Vzz_1e21_V_per_m2": 12.1, "asymmetry": 0.52, "isotope": "17O", "quadrupole_coupling_size_MHz": 7.51, "highest_NQR_line_MHz": 2.15}, "O15": {"Vzz_1e21_V_per_m2": 10.7, "asymmetry": 0.91, "isotope": "17O", "quadrupole_coupling_size_MHz": 6.63, "highest_NQR_line_MHz": 1.78}, "O16": {"Vzz_1e21_V_per_m2": 10.4, "asymmetry": 0.14, "isotope": "17O", "quadrupole_coupling_size_MHz": 6.46, "highest_NQR_line_MHz": 1.93}, "O17": {"Vzz_1e21_V_per_m2": 11.3, "asymmetry": 0.22, "isotope": "17O", "quadrupole_coupling_size_MHz": 7.01, "highest_NQR_line_MHz": 2.08}, "O18": {"Vzz_1e21_V_per_m2": 12.6, "asymmetry": 0.54, "isotope": "17O", "quadrupole_coupling_size_MHz": 7.81, "highest_NQR_line_MHz": 2.23}, "O19": {"Vzz_1e21_V_per_m2": 10.8, "asymmetry": 0.93, "isotope": "17O", "quadrupole_coupling_size_MHz": 6.69, "highest_NQR_line_MHz": 1.79}, "O20": {"Vzz_1e21_V_per_m2": 9.33, "asymmetry": 0.17, "isotope": "17O", "quadrupole_coupling_size_MHz": 5.78, "highest_NQR_line_MHz": 1.72}, "O21": {"Vzz_1e21_V_per_m2": 10.5, "asymmetry": 0.1, "isotope": "17O", "quadrupole_coupling_size_MHz": 6.48, "highest_NQR_line_MHz": 1.94}, "O22": {"Vzz_1e21_V_per_m2": 12.7, "asymmetry": 0.51, "isotope": "17O", "quadrupole_coupling_size_MHz": 7.88, "highest_NQR_line_MHz": 2.26}, "O23": {"Vzz_1e21_V_per_m2": 8.81, "asymmetry": 0.22, "isotope": "17O", "quadrupole_coupling_size_MHz": 5.46, "highest_NQR_line_MHz": 1.62}, "O24": {"Vzz_1e21_V_per_m2": 10.8, "asymmetry": 0.88, "isotope": "17O", "quadrupole_coupling_size_MHz": 6.68, "highest_NQR_line_MHz": 1.8}}}, "ground_state": {"method": "r²SCAN+U", "program": "dft", "energy_above_hull_meV_per_atom": 97, "magnetic_order": "ferrimagnetic"}, "notes_on_the_results": {"notes": ["By Löwdin's projections, Mn1's d orbitals hold 5.18 electrons, and dxy + dx²−y² − (dxz + dyz)/2 − dz² is +0.02, with z along the axis of Vzz; Mn2's d orbitals hold 5.20 electrons, and dxy + dx²−y² − (dxz + dyz)/2 − dz² is +0.02, with z along the axis of Vzz; Mn3's d orbitals hold 4.96 electrons, and dxy + dx²−y² − (dxz + dyz)/2 − dz² is −0.43, with z along the axis of Vzz. These counts move charge from anions to cations, so they compare only between sites with like neighbours, and to about 0.03 electron. A positive imbalance makes Vzz more positive, but uneven p orbitals, which aren't counted, often outweigh it.", "Where the asymmetry is near 1, Vzz's sign and axis say little.", "The remaining notes are on the crystal's structure and ground state.", "The crystal's relaxation began in space group R3 with 36 atoms in the primitive cell, and didn't keep that symmetry.", "The electrons with a U may settle in several states, and this is the lowest that a search found in this cell."]}, "run_times": {"this_property": ["r²SCAN+U single point with electric field gradients (36 atoms, 90 k-points, spin-polarised): 2.6 min on 16 vCPUs (AMD EPYC).", "r²SCAN+U single point (36 atoms, 90 k-points, spin-polarised): 3.0 min on 16 vCPUs (AMD EPYC).", "Together these used 90 vCPU-minutes."]}}